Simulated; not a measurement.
{"formula": "Ba6AsTe2At3", "space_group": "C2/m", "property": "electric field gradients and quadrupole couplings", "method": {"name": "r²SCAN+rVV10", "program": "dft", "known_error": "In our tests on 74 crystals, 83 quadrupole couplings of various elements lay typically 10% from the measured ones, and within 25% four times in five, though small ones can be far off."}, "notes": ["The gradients are for atoms at rest. Vzz is the tensor's principal value of largest size. A coupling is the size of eQVzz/h, for the isotope's tabulated quadrupole moment Q (Stone, IAEA, INDC(NDS)-0833, 2021). A site's number counts its element's sites in the structure's order.", "Spin–orbit coupling is left out, which can move the gradients at and beside Te and At. In our tests it moved some heavy elements' by next to nothing, and Bi's in Bi₂Se₃ by over half.", "We haven't compared a gradient at At1 and At2 with measurement, so the known error doesn't cover it.", "The remaining notes are on the crystal's structure and ground state.", "Nearly all the compounds of At from which the hull is built are copies of like elements' compounds, so a missing competing phase is likelier than usual.", "Spin–orbit coupling, left out unless a result names it, is strong in At. In our r²SCAN tests it raised four astatides' formation energies by 0.2 eV per At atom, lowered KAtF₄'s by as much, and narrowed the astatides' gaps by up to 0.9 eV."], "values": {"sites": {"Ba1": {"Vzz_1e21_V_per_m2": -2.91, "asymmetry": 0.46, "isotope": "137Ba", "quadrupole_coupling_size_MHz": 16.6, "highest_NQR_line_MHz": 8.61}, "Ba2": {"Vzz_1e21_V_per_m2": -3.06, "asymmetry": 0.43, "isotope": "137Ba", "quadrupole_coupling_size_MHz": 17.4, "highest_NQR_line_MHz": 8.99}, "As": {"Vzz_1e21_V_per_m2": 1.9, "asymmetry": 0.19, "Vzz_axis": "at 61° to its shortest bond (to Ba)", "isotope": "75As", "quadrupole_coupling_size_MHz": 14.3, "highest_NQR_line_MHz": 7.2}, "Te": {"Vzz_1e21_V_per_m2": 2.29, "asymmetry": 0.05}, "At1": {"Vzz_1e21_V_per_m2": 4.48, "asymmetry": 0.22}, "At2": {"Vzz_1e21_V_per_m2": 2.4, "asymmetry": 0.55}}}, "structure": {"cell": {"a": 8.552, "b": 14.781, "c": 8.696, "beta": 109.08}, "sites": [["Ba", "4i", 0.2423, 0, 0.7794], ["Ba", "8j", 0.2301, 0.1583, 0.2161], ["As", "2a", 0, 0, 0], ["Te", "4g", 0, 0.3342, 0], ["At", "2d", 0, 0.5, 0.5], ["At", "4h", 0, 0.173, 0.5]], "relaxed_in": "r²SCAN+rVV10", "starting_structure": "a guess, made by putting other elements into another crystal's structure, with its cell estimated from like compounds, by learned potentials and a fit to DFT's volumes"}, "ground_state": {"method": "r²SCAN+rVV10", "program": "dft", "energy_above_hull_meV_per_atom": 0, "magnetic_order": "none"}, "notes_on_the_results": {"notes": ["By Löwdin's projections, As's p orbital along the axis of Vzz holds 1.34 electrons, and the two across it 1.34 each on average. These counts move charge from anions to cations, so they compare only between sites with like neighbours, and to about 0.03 electron. In our tests an imbalance of under 0.2 electron followed the gradient poorly.", "At Ba1, Ba2, Te, At1 and At2, a coarser mesh of k-points may change the gradient by up to a quarter, or by 0.04 × 10²¹ V/m² where it is small."]}, "run_times": {"this_property": ["r²SCAN+rVV10 single point with electric field gradients, 2 runs (12 atoms): 35 s (192 k-points) and 80 s (448 k-points) on 16 vCPUs (Intel Xeon).", "r²SCAN+rVV10 single point (12 atoms, 192 k-points): 54 s on 16 vCPUs (Intel Xeon).", "Together these used 45 vCPU-minutes."]}}